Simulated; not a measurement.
{"formula": "BiInTe2", "space_group": "R-3m", "property": "surface energy and work function", "of": {"face": "(0 0 0 1)", "termination": "half a plane of In, with Te at 1.90 Å beneath it as cut"}, "method": {"name": "r²SCAN+rVV10 on a slab", "program": "dft", "known_error": "In our r²SCAN tests, work functions were 0.2 eV too low on average and up to 0.7 (37 faces of 16 crystals), and five elements' mean surface energies within 21% of measurement; compounds' are untested."}, "notes": ["The surface stress is rough: in our test on one face of a metal, it went from 0.8 to 1.9 N/m with the mesh and the thickness.", "The cut leaves half of one plane on each side, and a face that ends in a whole plane can have very different values.", "The cut breaks 17.0 In–Te (3.23 Å) bonds per nm², for the two new faces together.", "The slab is bare and stoichiometric. A learned potential (PET-OMat) chose its cut and starting positions, from which r²SCAN+rVV10 relaxed it. A reconstruction may have been missed, and no other thickness was tried.", "The values leave out spin–orbit coupling.", "The remaining notes are on the crystal's structure and ground state.", "The ground state's two gaps alone don't show whether spin–orbit coupling has inverted the bands."], "caution": "Some of these results are doubtful; see the notes after them.", "structure": {"cell": {"a": 4.517, "c": 22.269}, "sites": [["Bi", "3a", 0, 0, 0], ["In", "3b", 0, 0, 0.5], ["Te", "6c", 0, 0, 0.252]], "relaxed_in": "r²SCAN+rVV10", "starting_structure": "a calculated one from the Alexandria database", "slab": {"atoms": 16, "thickness_A": 14.8, "surface_cell": {"a": 4.52, "b": 7.82, "gamma": 90.0}}}, "values": {"surface_energy_J_per_m2": 0.35, "work_function_eV": null, "tensile_surface_stress_averaged_over_directions_N_per_m": 0.5, "outer_atoms_move_out_from_slab_middle_A": {"In": -0.15}}, "ground_state": {"method": "r²SCAN+rVV10", "program": "dft", "energy_above_hull_meV_per_atom": 44, "magnetic_order": "none"}, "notes_on_the_results": {"notes": ["The crystal has next to no gap, but the slab has one of 0.49 eV, and its Fermi level is taken at the middle of that. So its levels are unreliable, and aren't given as values.", "The atoms of so soft a crystal can stay where the learned potential left them, with forces under the limit, so the outer atoms' moves are unsure."]}, "run_times": {"this_property": ["The learned potential PET-OMat, first guess at the structure, which DFT may not use (4 atoms): 8 s on 4 vCPUs (Intel Xeon).", "The learned potential PET-OMat, screening and relaxations of candidate slabs, 3 runs (at most 112 atoms): from 27 s (1 face) to 2.2 min (13 faces) on 16 vCPUs, summing to 3.2 min.", "r²SCAN+rVV10 relaxation in a fixed cell (20 atoms, 32 k-points, cell with vacuum, 5 steps): 5 s on one H100 GPU.", "r²SCAN+rVV10 relaxation in a fixed cell (16 atoms, 40 k-points, cell with vacuum, 6 steps): 19 s on 16 vCPUs (AMD EPYC).", "r²SCAN+rVV10 single point, 3 runs: from 17 s (16 atoms, 84 k-points, cell with vacuum) to 22 s (8 atoms, 756 k-points) on 16 vCPUs (AMD EPYC), summing to 57 s.", "r²SCAN+rVV10 single point (4 atoms, 1,512 k-points): 42 s on 4 vCPUs (AMD EPYC 9R45).", "r²SCAN+rVV10 single point with band energies (16 atoms, 84 k-points, bands at 22 k-points, cell with vacuum): 53 s on 16 vCPUs (Intel Xeon).", "r²SCAN+rVV10 relaxation in a fixed cell, 2 runs (cell with vacuum): 48 s (16 atoms, 64 k-points, 7 steps) and 85 s (32 atoms, 20 k-points, 6 steps) on 16 vCPUs (AMD EPYC).", "r²SCAN+rVV10 single point, 3 runs: from 23 s (8 atoms, 714 k-points) to 68 s (32 atoms, 42 k-points, cell with vacuum) on 16 vCPUs (AMD EPYC), summing to 2.4 min.", "r²SCAN+rVV10 single point (4 atoms, 1,428 k-points): 55 s on 4 vCPUs (AMD EPYC).", "r²SCAN+rVV10 single point with band energies (32 atoms, 42 k-points, bands at 17 k-points, cell with vacuum): 1.8 min on 16 vCPUs (AMD EPYC).", "Together these used 3.3 vCPU-hours and 5 s of an H100.", "These runs were for 4 cuts of its faces together."]}}